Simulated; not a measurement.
{"formula": "Ba3ZnSb2O9", "space_group": "P6_3/mmc", "property": "orbital make-up of the electronic states", "method": {"name": "r²SCAN, with Löwdin's projections of the states", "program": "our DFT code", "known_error": "In our tests on 61 crystals, our DFT code and VASP agreed within 0.05 eV on a centre and 1 point on a share nine times in ten, but another choice of orbitals often changes a share by 10 to 60% of itself, and typically moves a centre by 0.1 eV, or by 0.3 for an early metal's d and 0.7 for a metal's p."}, "notes": ["Our DFT code projects the states on free atoms' orbitals, made orthogonal by Löwdin's method, and our own script averages over energy, so counts and shares are approximate.", "A shell's centre is the mean energy of the middle 80% of its filled states, over all its element's atoms, and its marks are the means around their 10% and 90% points. Its count includes its share of the bonds, so a formally empty shell has one too.", "What a shell has below the lowest energy that is counted, as in the 2s bands of N, O and F, is left out, so its count can be short.", "In our tests against measurement (in arXiv:1505.05245 and arXiv:2007.11150), r²SCAN put the d states of Zn and Cd 1.6 to 3.2 eV too high.", "Energies are from the valence-band top, and states are counted down to −12 eV, or −17 for Ba 5p, Zn 3d and Sb 5s. A shell may have gaps between its marks, so its centre is a mean and needn't be a level. Weight in a distant band can pull a mark far out, and the centre too.", "The shares of the highest filled and the lowest empty state are means over any states that are degenerate with them. Those within 0.3 eV can differ, since a flatter band nearby can outweigh that state.", "The empty d shell of Ba is projected on for the shares, and not for the counts.", "The d shell of Ba is wide enough to take in part of the neighbours' states, so its weight in the filled states can be too high.", "These states are calculated without spin–orbit coupling, which would split Ba 5p and Sb 5p.", "The remaining notes are on the crystal's structure and ground state.", "The gap in r²SCAN is typically 20 to 30% too narrow, by our tests."], "caution": "Some of these results are doubtful; see the notes after them.", "structure": {"cell": {"a": 5.865, "c": 14.493}, "sites": [["Ba", "2b", 0, 0, 0.25], ["Ba", "4f", "1/3", "2/3", 0.088], ["Zn", "2a", 0, 0, 0], ["Sb", "4f", "1/3", "2/3", 0.6516], ["O", "6h", 0.5185, 0.037, 0.25], ["O", "12k", 0.1693, 0.3386, 0.5841]], "relaxed_in": "r²SCAN", "starting_structure": "a measured one from the Crystallography Open Database"}, "values": {"filled_shells": {"Ba 5p": {"electrons_per_atom": 5.9, "centre_eV": -10.48, "lower_mark_eV": -10.7, "upper_mark_eV": -9.7}, "Zn 3d": {"electrons_per_atom": 10.0, "centre_eV": -3.95, "lower_mark_eV": -4.9, "upper_mark_eV": -1.8}, "Sb 5s": {"electrons_per_atom": 0.7, "centre_eV": -7.58, "lower_mark_eV": -8.1, "upper_mark_eV": -5.9}, "Sb 5p": {"electrons_per_atom": 1.1, "centre_eV": -4.15, "lower_mark_eV": -5.5, "upper_mark_eV": -2.2}, "O 2p": {"electrons_per_atom": 5.2, "centre_eV": -1.8, "lower_mark_eV": -5.2, "upper_mark_eV": -0.4}}, "shares_within_0.3_eV_of_the_valence_band_top_percent": {"O 2p": 94, "Zn 3d": 2, "Ba 5d": 1, "the rest": 2}, "shares_within_0.3_eV_of_the_conduction_band_bottom_percent": {"Sb 5s": 26, "O 2p": 19, "Ba 5d": 1, "the rest": 54}, "shares_of_the_highest_filled_state_percent": {"O 2p": 99, "the rest": 1}, "shares_of_the_lowest_empty_state_percent": {"Sb 5s": 26, "O 2p": 15, "Ba 5d": 1, "the rest": 58}}, "ground_state": {"method": "r²SCAN", "program": "our DFT code", "energy_above_hull_meV_per_atom": 0, "magnetic_order": "none"}, "notes_on_the_results": {"notes": ["The highest energy at which Ba 5p holds most of the states is −10.18 eV, and the next band begins 1.80 eV above that.", "The rest of the states lies in shells that aren't named, such as most elements' outer s, or in no orbital, as between the atoms. At the conduction-band bottom it is so large that the named shells are a poor description. Most metals' empty p shells aren't projected on, so their neighbours' counts and shares take in part of that weight."]}, "run_times": {"this_property": ["Our DFT code, r²SCAN single point with density of states, 2 runs (30 atoms, 75 k-points, 484-point k-mesh for the density of states): 30 to 36 s each on 16 vCPUs (AMD EPYC).", "Of these, the runs added for the analysis of the shells (methods run: r²SCAN) used 9.6 vCPU-minutes.", "Of these, the runs added for the analysis of the band edges (methods run: r²SCAN) used 8.0 vCPU-minutes.", "A calculation may also rest on runs that weren't added for it."]}}